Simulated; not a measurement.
{"material": "amorphous Ge₀.₉Ca₀.₁O₁.₉ on Si₃Ge", "family": "amorphous insulators on silicon, germanium and other cubic channels", "design": {"channel": "Si3Ge", "host": "Ge", "guest": "Ca", "share": 0.1, "nitrogen": 0}, "what": "one cell of amorphous Ge₀.₉Ca₀.₁O₁.₉", "formula": "Ca4Ge36O76", "method": "Quenched from the melt with the learned potential PET-MAD, which also gave the vibrations, and relaxed with its cell in r²SCAN (our DFT code). The gap with vibrations is from one snapshot, so its difference from the gap at rest is noisy. A gap is at Γ. It passes over one filled level for every 20 anions, and up to as many empty ones that are spread over fewer than ten atoms. The optical permittivity is from r²SCAN in VASP.", "check_against_measurements": {"summary": "This method failed its check, against internal photoemission from one group on 12 channels and photoemission from seven groups on silicon. Between channels, a change in the insulator's conduction edge over the channel's valence edge was 0.68 eV off (root mean square), where 0.5 was allowed and predicting no change gives 0.70. A change of insulator was 0.69 eV off for electrons, against 0.64, and 0.87 for holes, against 0.92. Without silica, both were about twice as far off as predicting no change. Against internal photoemission, the conduction edges of insulators other than silica lay 0.5 eV too low on silicon, on average, and 0.5 eV too high on germanium. Barriers for holes were 0.7 eV too high on average, and Al₂O₃'s and HfO₂'s on silicon 0.9 to 2.3 eV too high. Nine of the alloy channels weren't compared, SiGe among them. The channel's gap, which the barrier for electrons subtracts, is unchecked, as are the density, the permittivity and the bonds.", "properties": {}}, "caveats": ["By our own rule, a cell is partly crystallised if its cations' strongest Bragg peak is over half a perfect crystal's. Glassy ones have 0.15 to 0.4 of it, and some lie between.", "The hybrid's gaps of these glasses can miss those of real films by about 2 eV either way. Silica's is 9.9 eV against a measured 8.9 (Afanas'ev and Stesmans, 2000)."], "quench_ps": 13.8, "partly_crystallised": false, "density_g_cm3": 3.47, "optical_permittivity_zz": 2.552, "gap_ev": {"r2scan": 3.614, "hse06": 4.766, "dielectric_dependent_pbe0": 6.996, "dielectric_dependent_pbe0_with_vibrations": 6.761}, "cations": {"Ca": {"anions_around": 5.25, "median_bond_angstrom": 2.394}, "Ge": {"anions_around": 4.083, "median_bond_angstrom": 1.756}}, "largest_force_left_ev_angstrom": 0.052, "structure_from_learned_potential": {"lattice_angstrom": [[12.451, 0.0, 0.0], [0.0, 12.451, 0.0], [0.0, 0.0, 12.451]], "sites_fractional": [["O", 0.8672, 0.1493, 0.539], ["Ca", 0.2162, 0.3663, 0.4352], ["O", 0.7837, 0.7199, 0.9522], ["O", 0.3984, 0.8046, 0.7691], ["Ge", 0.5429, 0.7708, 0.9831], ["O", 0.9641, 0.2073, 0.9726], ["Ge", 0.377, 0.8401, 0.159], ["O", 0.1158, 0.2929, 0.8029], ["Ge", 0.4597, 0.9271, 0.8146], ["O", 0.2572, 0.0657, 0.2766], ["O", 0.0354, 0.778, 0.589], ["Ge", 0.4924, 0.701, 0.7562], ["O", 0.4836, 0.4656, 0.1256], ["Ge", 0.5756, 0.8717, 0.605], ["O", 0.7526, 0.1933, 0.3573], ["O", 0.8074, 0.7678, 0.4189], ["Ge", 0.0334, 0.5249, 0.3002], ["Ge", 0.5214, 0.4317, 0.9973], ["O", 0.9259, 0.5699, 0.5882], ["Ge", 0.8353, 0.4443, 0.1467], ["O", 0.8295, 0.7725, 0.186], ["O", 0.7445, 0.0928, 0.7225], ["O", 0.5625, 0.8872, 0.9055], ["O", 0.2414, 0.8057, 0.1776], ["O", 0.3366, 0.2281, 0.8944], ["Ge", 0.2074, 0.6698, 0.1773], ["O", 0.1401, 0.5454, 0.8399], ["O", 0.9746, 0.4477, 0.1892], ["Ge", 0.3534, 0.4689, 0.1816], ["O", 0.9634, 0.611, 0.9897], ["O", 0.911, 0.5976, 0.331], ["Ge", 0.8596, 0.2396, 0.4341], ["O", 0.0993, 0.6467, 0.2619], ["O", 0.139, 0.9758, 0.6682], ["O", 0.4614, 0.0289, 0.3694], ["O", 0.44, 0.8069, 0.2813], ["O", 0.704, 0.9041, 0.5531], ["Ge", 0.9834, 0.9581, 0.3497], ["Ge", 0.2219, 0.0827, 0.6306], ["O", 0.5234, 0.9676, 0.6931], ["O", 0.5699, 0.2915, 0.3094], ["Ge", 0.7588, 0.6988, 0.0896], ["Ge", 0.505, 0.8956, 0.366], ["O", 0.8839, 0.1874, 0.1662], ["Ca", 0.2443, 0.3943, 0.8939], ["Ge", 0.0897, 0.5581, 0.9674], ["Ge", 0.6995, 0.1731, 0.8284], ["O", 0.1577, 0.445, 0.2624], ["O", 0.5423, 0.6686, 0.8843], ["O", 0.5982, 0.7486, 0.673], ["O", 0.6184, 0.4919, 0.7519], ["Ge", 0.8709, 0.0874, 0.6625], ["O", 0.9855, 0.3508, 0.6231], ["O", 0.9841, 0.2338, 0.3628], ["Ge", 0.1297, 0.3782, 0.1397], ["Ge", 0.481, 0.472, 0.7661], ["O", 0.7661, 0.3905, 0.2547], ["O", 0.1971, 0.4219, 0.6152], ["O", 0.417, 0.7675, 0.046], ["O", 0.3693, 0.3977, 0.3029], ["Ge", 0.8761, 0.6407, 0.8811], ["Ge", 0.8923, 0.7329, 0.3063], ["O", 0.4064, 0.2016, 0.1751], ["Ge", 0.467, 0.2458, 0.8457], ["Ge", 0.6974, 0.2666, 0.2501], ["O", 0.3079, 0.1018, 0.7373], ["O", 0.838, 0.3743, 0.4714], ["O", 0.6933, 0.2232, 0.1189], ["O", 0.1614, 0.2048, 0.5861], ["O", 0.3253, 0.6008, 0.2154], ["O", 0.0901, 0.4191, 0.0093], ["O", 0.7291, 0.3101, 0.8078], ["O", 0.2483, 0.1007, 0.037], ["Ge", 0.3334, 0.0812, 0.3943], ["Ge", 0.0405, 0.9153, 0.5898], ["O", 0.1342, 0.0832, 0.8688], ["O", 0.2863, 0.0327, 0.5141], ["O", 0.5328, 0.2976, 0.9598], ["O", 0.91, 0.9524, 0.6402], ["O", 0.058, 0.9815, 0.4653], ["Ge", 0.7472, 0.8972, 0.417], ["O", 0.3723, 0.9928, 0.9001], ["Ge", 0.1164, 0.3193, 0.6617], ["Ca", 0.0777, 0.6219, 0.6844], ["O", 0.2717, 0.3946, 0.093], ["Ge", 0.3243, 0.0876, 0.1504], ["O", 0.9346, 0.7024, 0.7747], ["Ge", 0.7122, 0.4427, 0.8482], ["O", 0.7741, 0.5676, 0.1307], ["O", 0.9635, 0.1535, 0.742], ["O", 0.4479, 0.3383, 0.7363], ["O", 0.9986, 0.8237, 0.3151], ["Ge", 0.9431, 0.4481, 0.5287], ["O", 0.4279, 0.5857, 0.7031], ["O", 0.4241, 0.4763, 0.8999], ["Ge", 0.8264, 0.2226, 0.0405], ["O", 0.7638, 0.1358, 0.9453], ["O", 0.4922, 0.8426, 0.496], ["O", 0.6492, 0.4803, 0.97], ["O", 0.5591, 0.1457, 0.8152], ["Ge", 0.2737, 0.0956, 0.8885], ["O", 0.0307, 0.0399, 0.2476], ["O", 0.8459, 0.9854, 0.3753], ["Ca", 0.8559, 0.7357, 0.6129], ["O", 0.6265, 0.7466, 0.0928], ["O", 0.049, 0.4625, 0.4298], ["Ge", 0.436, 0.2713, 0.2925], ["O", 0.8339, 0.3673, 0.0292], ["O", 0.8275, 0.5166, 0.8321], ["O", 0.1835, 0.6261, 0.0464], ["Ge", 0.0035, 0.1768, 0.2339], ["O", 0.6401, 0.9049, 0.3291], ["O", 0.3584, 0.2217, 0.4036], ["Ge", 0.0352, 0.1819, 0.8584], ["O", 0.4085, 0.9745, 0.139], ["O", 0.1129, 0.2434, 0.1741]]}, "structure_after_r2scan": {"lattice_angstrom": [[12.604, -0.04, 0.305], [-0.04, 12.443, 0.079], [0.305, 0.079, 12.184]], "sites_fractional": [["O", 0.8712, 0.143, 0.5413], ["Ca", 0.2042, 0.3585, 0.4304], ["O", 0.7915, 0.7215, 0.9535], ["O", 0.4128, 0.8006, 0.7737], ["Ge", 0.5515, 0.773, 0.9855], ["O", 0.9533, 0.2049, 0.9752], ["Ge", 0.3794, 0.8387, 0.1614], ["O", 0.1106, 0.2867, 0.8038], ["Ge", 0.4623, 0.9274, 0.8187], ["O", 0.2586, 0.0582, 0.2782], ["O", 0.0289, 0.7734, 0.573], ["Ge", 0.5128, 0.705, 0.755], ["O", 0.4791, 0.4698, 0.1299], ["Ge", 0.5815, 0.8852, 0.6018], ["O", 0.7409, 0.1952, 0.3733], ["O", 0.8063, 0.7793, 0.4215], ["Ge", 0.0247, 0.5239, 0.2972], ["Ge", 0.5208, 0.4339, 0.9995], ["O", 0.9177, 0.5639, 0.5953], ["Ge", 0.829, 0.445, 0.1518], ["O", 0.8304, 0.7752, 0.1878], ["O", 0.7466, 0.0864, 0.7332], ["O", 0.5638, 0.8941, 0.9093], ["O", 0.2441, 0.8055, 0.1803], ["O", 0.3353, 0.2305, 0.8821], ["Ge", 0.2057, 0.671, 0.172], ["O", 0.1465, 0.5523, 0.8273], ["O", 0.9643, 0.4482, 0.1904], ["Ge", 0.3466, 0.4687, 0.1817], ["O", 0.9739, 0.6184, 0.9897], ["O", 0.9076, 0.6017, 0.3386], ["Ge", 0.8544, 0.2362, 0.4378], ["O", 0.09, 0.6453, 0.2504], ["O", 0.1248, 0.9674, 0.6694], ["O", 0.4615, 0.0293, 0.3676], ["O", 0.44, 0.8089, 0.2853], ["O", 0.7011, 0.9359, 0.5422], ["Ge", 0.9868, 0.9609, 0.3405], ["Ge", 0.2096, 0.0742, 0.6304], ["O", 0.5228, 0.9759, 0.6934], ["O", 0.5589, 0.2937, 0.3221], ["Ge", 0.7603, 0.7021, 0.0937], ["Ge", 0.5097, 0.8977, 0.3636], ["O", 0.8755, 0.1874, 0.1745], ["Ca", 0.2464, 0.3991, 0.8669], ["Ge", 0.0986, 0.5661, 0.9607], ["Ge", 0.6994, 0.1706, 0.8377], ["O", 0.1488, 0.4437, 0.2561], ["O", 0.5622, 0.6728, 0.8838], ["O", 0.617, 0.7634, 0.6695], ["O", 0.6417, 0.4896, 0.7547], ["Ge", 0.8713, 0.0792, 0.6672], ["O", 0.9798, 0.3438, 0.6262], ["O", 0.9781, 0.2337, 0.3599], ["Ge", 0.1346, 0.3785, 0.1304], ["Ge", 0.5049, 0.4745, 0.7634], ["O", 0.7549, 0.3934, 0.2644], ["O", 0.1917, 0.4129, 0.6132], ["O", 0.4242, 0.7622, 0.0496], ["O", 0.356, 0.3916, 0.3034], ["Ge", 0.8848, 0.6407, 0.8839], ["Ge", 0.8932, 0.7365, 0.3075], ["O", 0.4087, 0.1997, 0.1758], ["Ge", 0.4699, 0.2491, 0.8469], ["Ge", 0.6882, 0.2688, 0.2646], ["O", 0.2935, 0.0986, 0.7337], ["O", 0.8326, 0.3696, 0.4794], ["O", 0.6867, 0.2233, 0.1319], ["O", 0.1528, 0.1962, 0.5815], ["O", 0.3156, 0.599, 0.2181], ["O", 0.0966, 0.4262, 0.002], ["O", 0.7391, 0.3058, 0.8157], ["O", 0.2536, 0.1053, 0.0388], ["Ge", 0.3315, 0.0737, 0.3958], ["Ge", 0.0341, 0.9098, 0.5837], ["O", 0.1304, 0.0808, 0.8838], ["O", 0.2803, 0.0187, 0.5164], ["O", 0.5257, 0.2985, 0.9656], ["O", 0.904, 0.9435, 0.6403], ["O", 0.054, 0.9834, 0.4594], ["Ge", 0.7483, 0.9091, 0.4069], ["O", 0.3669, 0.9927, 0.8972], ["Ge", 0.1079, 0.3101, 0.6598], ["Ca", 0.074, 0.6216, 0.6714], ["O", 0.2753, 0.3952, 0.0866], ["Ge", 0.3288, 0.0852, 0.1493], ["O", 0.9391, 0.7027, 0.7699], ["Ge", 0.7251, 0.4386, 0.858], ["O", 0.7726, 0.5698, 0.1339], ["O", 0.9687, 0.1386, 0.7431], ["O", 0.4644, 0.3432, 0.7337], ["O", 0.0006, 0.826, 0.3073], ["Ge", 0.9355, 0.4431, 0.5341], ["O", 0.4598, 0.5888, 0.6955], ["O", 0.4348, 0.4821, 0.8965], ["Ge", 0.8178, 0.2208, 0.0486], ["O", 0.7558, 0.1312, 0.9575], ["O", 0.4997, 0.8449, 0.4981], ["O", 0.6511, 0.4766, 0.9778], ["O", 0.5613, 0.1478, 0.8206], ["Ge", 0.2704, 0.0966, 0.8869], ["O", 0.0373, 0.0449, 0.2359], ["O", 0.8501, 0.993, 0.3585], ["Ca", 0.8511, 0.7312, 0.6132], ["O", 0.6307, 0.7522, 0.0968], ["O", 0.0417, 0.4623, 0.4301], ["Ge", 0.4296, 0.2692, 0.2958], ["O", 0.8277, 0.3661, 0.0333], ["O", 0.8407, 0.5124, 0.8438], ["O", 0.1933, 0.632, 0.0359], ["Ge", 0.999, 0.1791, 0.227], ["O", 0.6437, 0.9082, 0.3191], ["O", 0.3492, 0.2148, 0.4083], ["Ge", 0.031, 0.174, 0.8626], ["O", 0.4116, 0.9727, 0.1332], ["O", 0.1084, 0.2444, 0.1607]]}, "run_times": ["r²SCAN and HSE06 on the channel's crystal in our DFT code (8 atoms): 120 s on 16 vCPUs (Intel Xeon).", "melt, quench and vibrations of the glass with PET-MAD, 6 runs (116 atoms): 1,270 to 2,792 s each on 4 vCPUs (AMD EPYC, Intel Xeon).", "r²SCAN relaxation of the glass in our DFT code, 6 runs (116 atoms): 188 to 1,297 s each on 16 vCPUs (AMD EPYC, Intel Xeon).", "levels of the glass in our DFT code, once with HSE06 and twice with dielectric-dependent PBE0, 6 runs (116 atoms): 676 to 1,976 s each on 16 vCPUs (AMD EPYC, Intel Xeon).", "melt and quench of the insulator on the channel with PET-MAD, 10 runs (232 atoms): 1,147 to 1,964 s each on 16 vCPUs (AMD EPYC).", "r²SCAN relaxation of the stack in our DFT code, 10 runs (232 atoms): 251 to 409 s each on 16 vCPUs (AMD EPYC, Intel Xeon)."]}